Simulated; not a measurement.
{"fragment": "SiBr3", "formula": "SiBr3", "face": "Mo(110)", "about": "Part of a network of reactions for the thermal atomic layer deposition of Mo on itself. The slab was cut from the crystal at rev-vdW-DF2's lattice (a = 3.149 Å), and is 6.7 Å thick, with its lowest 50% of atoms held. In rev-vdW-DF2's tests of this slab with Cl, CO and an adatom, a finer k-mesh than the energies' moved an energy of adsorption by up to 0.03 eV (1.5%), a wider cell (where the site was the same) by 0.02 eV (0.8%), and more held layers by 0.02 eV (0.9%), where the percentages are of those energies' mean size. ", "method": "Plane-wave PAW DFT. rev-vdW-DF2 made the structures and vibrations, from starts that learned potentials proposed, and r²SCAN+rVV10, optB88-vdW and RPBE are single points on those structures. optB88-vdW is close kin to rev-vdW-DF2, so their agreement shows little, and RPBE has no dispersion, so it binds large fragments too weakly. A star marks what is adsorbed. Each fragment is alone in its cell on a clean face, where a film that grows is crowded and rough. Energies are electronic, with no zero-point energy unless they say so. The slab is Mo64, with its lowest 32 atoms held, in a cell of 1.12 nm² by 25 Å, with a dipole correction. Its k-mesh is 2×2 shifted for structures and 3×3 for energies, which are extrapolated from a Gaussian smearing of 0.2 eV. Each energy had a search for lower electronic states. rev-vdW-DF2's also tested for a magnet, and the other methods have spin only where it found one. Free molecules and solids were relaxed in rev-vdW-DF2 too, in cells and meshes of their own, and each method has one cutoff for them and the slab. Atoms count as bonded within 1.22 times the sum of their covalent radii plus 0.1 Å, and hollows of different stacking aren't told apart. Wavenumbers are with the slab held still, so by the reduced mass the stretch of a bond to one of its atoms is too low, by up to about half where that atom is much the lighter.", "search": "The learned potential PET-MAD relaxed 112 starts, which were made by docking it at random sites. It then tried 64 changes to the lowest. Another learned potential relaxed 144 more starts. DFT relaxed 5 of the proposed structures.", "known_errors": ["Against 9 binding energies of H, O and small molecules on Ru, Rh and Ir, derived from measurements, the mean absolute error was 0.33 eV (29% of the mean size) in rev-vdW-DF2, 0.49 (43%) in r²SCAN+rVV10, 0.33 (29%) in optB88-vdW and 0.29 (25%) in RPBE. In rev-vdW-DF2, all of them were too strong. RPBE's error is mostly that of NH₃ and two alkanes, which it binds too weakly or not at all. In rev-vdW-DF2, 7 differences between them of over 0.2 eV (0.61 on average) were 25% off, and 100% had the right sign. So rev-vdW-DF2 missed our pass mark (0.2 eV and 25%, with differences under 50% off and 85% right in sign). Trends between faces are barely tested. No measured case had a halogen, a precursor or a large ligand, or was on Mo or a compound.", "A random 75 early fragments were searched again, about three times as hard and from another seed. In rev-vdW-DF2 that found a state over 0.1 eV lower (3% of a mean formation energy) in 6 of them, by at most 0.8 eV. The larger ones among them had had about 50 to 65 starts on PET-MAD, where later ones have 112."], "first_starts_that_became_something_else_on_PET-MAD": {"SiBr* + 2 Br*": 64, "3 Br* + Si*": 42}, "formation_energy_eV": {"reaction": "3 HBr(g) + SiH4(g) → SiBr3* + 3.5 H2(g)", "rev-vdW-DF2": -3.97, "r²SCAN+rVV10": -4.0, "optB88-vdW": -4.06, "RPBE": -2.27, "range": "1.79 eV, 50% of their mean size (0.09 eV without RPBE)", "signs": "agree"}, "in_rev-vdW-DF2": {"bonded": "Br to 3 Mo; Br to 2 Mo; Br to 1 Mo", "bonds_to_the_slab_Å": {"Br1–Mo(s)": [2.77, 2.77, 2.8], "Br3–Mo(s)": [2.67, 2.91], "Br4–Mo(s)": [2.71]}, "own_bonds_Å": {"Br1–Si2": 2.67, "Si2–Br3": 2.53, "Si2–Br4": 2.4}, "bader_charge_e": -0.79, "bader_charges_e": {"Br1": -0.54, "Si2": 0.85, "Br3": -0.53, "Br4": -0.57}, "work_function_eV": {"clean": 4.84, "with_it": 4.23}, "d_band_centre_of_the_bonded_atoms_when_clean_eV": -0.21, "largest_move_of_a_slab_atom_Å": 0.09, "wavenumbers_cm-1": "26 38 55 66 77 96 105 113 123 157 211 272", "poses_and_their_eV_above_it_on_the_structures_mesh": [["Br to 3 Mo; Br to 2 Mo; Br to 1 Mo", 0.0], ["Br to 3 Mo (×2); Br to 1 Mo", 0.09]], "structure_Å": "Br1 0.00 0.00 2.21; Si2 1.91 -1.05 3.74; Br3 3.72 0.16 2.44; Br4 1.95 -3.24 2.77; Mo(s) -1.45 -0.91 0.02; Mo(s) 1.35 -0.97 -0.05; Mo(s) 0.36 1.67 0.03; Mo(s) 4.10 -0.93 0.04; Mo(s) 3.11 1.67 0.03; Mo(s) 2.24 -3.50 0.09"}, "doubts": ["Some of these results are doubtful; see the notes after them."], "notes_on_the_results": {"doubts": ["In DFT 3 of its 5 starts didn't stay whole, and the lowest of those became 3 Br* + Si*, so this minimum may be a high and short-lived one, whose energy is no guide to how strongly the face binds it."]}, "run_times": ["a search for a fragment's poses with the learned potential PET-MAD (68 atoms): 319 s on 16 vCPUs (Intel Xeon).", "relaxations with a learned potential, and not DFT (68 atoms): 23 s on one shared H100.", "rev-vdW-DF2 relaxation of a slab, 6 runs (64 to 68 atoms): 29 to 476 s each on 16 vCPUs (AMD EPYC, Intel Xeon).", "rev-vdW-DF2 single point on a slab, with a search for lower electronic states, 4 runs (64 to 68 atoms): 20 to 730 s each on 16 vCPUs (AMD EPYC, Intel Xeon).", "r²SCAN+rVV10 single point on a slab, with a search for lower electronic states, 2 runs (64 to 68 atoms): 166 to 585 s each on 16 vCPUs (AMD EPYC, Intel Xeon).", "optB88-vdW single point on a slab, with a search for lower electronic states, 2 runs (64 to 68 atoms): 41 to 76 s each on 16 vCPUs (AMD EPYC, Intel Xeon).", "RPBE single point on a slab, with a search for lower electronic states, 2 runs (64 to 68 atoms): 45 to 161 s each on 16 vCPUs (AMD EPYC, Intel Xeon).", "rev-vdW-DF2 force constants of an adsorbate by finite differences in the DFT code (68 atoms): 593 s on 16 vCPUs (Intel Xeon)."]}